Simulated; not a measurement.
{"formula": "Sc3AsTe2", "space_group": "C2/m", "property": "plasma frequency and Fermi velocity", "method": {"name": "r²SCAN", "program": "The DFT code and BoltzTraP2 26.3.1", "known_error": "In our tests on 28 metals, its plasma frequencies missed the measured ones by 13% in the median and were mostly too high, most of all in the magnets Fe and FeSn, at 1.7 and 2.6 times the measured."}, "notes": ["BoltzTraP2 interpolated the bands from 1568 irreducible k-points. The sums over the Fermi surface are at 300 K, without spin–orbit coupling. The plasma frequency is Drude's, unscreened. All electrons are taken to have one mean free path λ, which isn't calculated. Correlations that make electrons heavier are left out."], "structure": {"cell": {"a": 7.028, "b": 12.148, "c": 7.101, "beta": 109.28}, "sites": [["Sc", "4i", 0.286, 0, 0.7832], ["Sc", "8j", 0.2463, 0.3213, 0.7783], ["As", "4g", 0, 0.332, 0], ["Te", "2a", 0, 0, 0], ["Te", "2d", 0, 0.5, 0.5], ["Te", "4h", 0, 0.1599, 0.5]], "relaxed_in": "r²SCAN", "starting_structure": "a calculated one from the Alexandria database"}, "values": {"plasma_frequency_eV": 3.08, "rms_fermi_velocity_1e5_m_per_s": 3.88, "resistivity_times_mean_free_path_1e-16_ohm_m2": 21.0, "lowest_plasma_frequency_eV": 2.46, "highest_plasma_frequency_eV": 3.42, "resistivity_times_mean_free_path_along_best_axis_1e-16_ohm_m2": 17.1, "resistivity_times_mean_free_path_along_worst_axis_1e-16_ohm_m2": 31.2}, "ground_state": {"method": "r²SCAN", "program": "dft", "energy_above_hull_meV_per_atom": 41, "magnetic_order": "none"}, "notes_on_the_results": {"notes": ["The plasma frequency is 3.42 eV along b, 3.28 at 8° from the normal to the bc plane and 2.46 at 8° from c, with a root mean square of 3.08. On their own k-mesh, these sums have 0.57 states per eV and atom at the Fermi level.", "The resistivity times λ is 17.1 × 10⁻¹⁶ Ω m² along b, 19.0 at 9° from a and 31.2 at 9° from the normal to the ab plane, with a harmonic mean of 21.0."]}, "run_times": {"this_property": ["r²SCAN single point with band energies, 7 runs (12 atoms, 180 k-points): from 13 s (bands at 84 k-points) to 87 s (bands at 1,568 k-points) on 16 vCPUs, summing to 5.0 min.", "BoltzTraP2, band interpolation and Boltzmann transport, 4 runs (12 atoms, 5 bands): from 3 s (214 irreducible k-points) to 16 s (1,568 irreducible k-points) on 4 vCPUs (Intel Xeon), summing to 29 s.", "Together these used 82 vCPU-minutes."]}}